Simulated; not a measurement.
{"formula": "HfRhIn5", "space_group": "P4/mmm", "property": "Bader charges", "method": {"name": "r²SCAN, with Bader's analysis of the density", "program": "our DFT code", "known_error": "In our tests on over 100 crystals, our DFT code's and VASP's mean charges of an element differed by 0.01 e in the median, and by about 0.3 e at most, in perchlorates, where our DFT code's match a calculation with all the electrons."}, "notes": ["Sites are numbered by element in the order of the structure's list, and are given only where an element's atoms differ by 0.05 e or more.", "A Bader charge is not an oxidation state: in a salt it's usually smaller, and in an alloy it also counts how the atoms share the space.", "Our own script averages the atoms' charges, and gives any maximum of the density on a bond between two like atoms of a non-metal or metalloid to those atoms.", "Electrons between the atoms, as in an electride, count as an atom's unless the density has a maximum there.", "The values leave out spin–orbit coupling."], "values": {"mean_charges_e": {"Hf": 1.19, "Rh": -0.94, "In": -0.05}, "charges_of_unlike_sites_e": {"In1": -0.4, "In2": 0.04}, "mean_basin_volumes_Å3": {"Hf": 17.8, "Rh": 20.7, "In": 22.5}}, "structure": {"cell": {"a": 4.563, "c": 7.239}, "sites": [["Hf", "1a", 0, 0, 0], ["Rh", "1b", 0, 0, 0.5], ["In", "1c", 0.5, 0.5, 0], ["In", "4i", 0, 0.5, 0.2932]], "relaxed_in": "r²SCAN", "starting_structure": "a calculated one from the Alexandria database"}, "ground_state": {"method": "r²SCAN", "program": "our DFT code", "energy_above_hull_meV_per_atom": 51, "magnetic_order": "none"}, "run_times": {"this_property": ["Our DFT code, r²SCAN single point with Bader charges (7 atoms, 576 k-points): 26 s on 4 vCPUs (Intel Xeon)."]}}